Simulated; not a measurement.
{"formula": "Sr2InNbO6", "space_group": "P2_1/c", "property": "relaxed structure and ground state", "method": {"name": "PBE", "program": "dft", "in_general": "The crystal is relaxed with density functional theory in a plane-wave PAW code, using PBE, a GGA functional, with spin. DFT starts from a learned potential's guess (PET-MAD or PET-OMat) where that lies near the starting structure, and from the starting structure too where the guess goes far. A few collinear magnetic orders are tried wherever a moment survives, and the relaxation keeps the starting symmetry unless such an order lowers it. All this is at 0 K, for perfectly ordered crystals, without zero-point energy, spin–orbit coupling, a Hubbard U or long-range dispersion forces."}, "structure": {"cell": {"a": 5.772, "b": 5.83, "c": 10.023, "beta": 125.26}, "sites": [["Sr", "4e", 0.2424, 0.0336, 0.7494], ["In", "2a", 0, 0, 0], ["Nb", "2d", 0.5, 0, 0.5], ["O", "4e", 0.1884, 0.2033, 0.4631], ["O", "4e", 0.2581, 0.7252, 0.4597], ["O", "4e", 0.3347, 0.0191, 0.2614]], "relaxed_in": "PBE", "starting_structure": "a measured one from the Crystallography Open Database", "before_relaxation": {"space_group": "P2_1/c", "cell": {"a": 5.735, "b": 5.742, "c": 9.933, "beta": 125.26}, "sites": [["Sr", "4e", 0.2468, 0.0214, 0.7514], ["In", "2a", 0, 0, 0], ["Nb", "2d", 0.5, 0, 0.5], ["O", "4e", 0.1906, 0.2121, 0.4663], ["O", "4e", 0.2542, 0.7243, 0.4663], ["O", "4e", 0.328, 0.0134, 0.2606]]}}, "values": {"volume_Å3_per_atom": 13.77, "density_g_per_cm3": 5.78, "formation_energy_eV_per_atom": -2.602, "band_gap_eV": 3.51, "least_direct_gap_eV": 3.65, "magnetic_order": "none"}, "measured": ["Measured at an unlisted temperature: a = 5.735 Å, b = 5.742 Å, c = 9.933 Å and β = 125.26° (Journal of Solid State Chemistry 179, 551, 2006; COD 1528928). The relaxed volume is 3.1% larger. In the measured cell, the relaxed fractional coordinates put every atom within 0.09 Å of its measured place."], "notes_on_the_results": {"notes": ["Relaxed Sr₂InNbO₆: space group P2_1/c, 20 atoms in the primitive cell, 13.77 Å³ per atom, 5.78 g/cm³", "Neighbours: Sr has 10 O (8 at 2.52 to 2.89 and 2 at 3.26 to 3.28 Å) [2 more O at 3.45 to 3.46 Å]. In has 6 O (2 at 2.18 and 4 at 2.19 Å) [InO₆ octahedron]. Nb has 6 O (4 at 2.00 and 2 at 2.01 Å) [NbO₆ octahedron]. O1 has 1 Nb at 2.00 Å, 1 In at 2.19 Å (Nb–O–In 157°) and 3 Sr (1 at 2.55, 1 at 2.79 and 1 at 2.88 Å). O2 has 1 Nb at 2.01 Å, 1 In at 2.19 Å (Nb–O–In 155°) and 3 Sr (1 at 2.55, 1 at 2.78 and 1 at 2.89 Å). O3 has 1 Nb at 2.00 Å, 1 In at 2.18 Å (Nb–O–In 156°) and 4 Sr (2 at 2.52 to 2.65 and 2 at 3.26 to 3.28 Å). The shortest Sr–In distance is 3.40 Å and Sr–Nb 3.41 Å.", "Formation energy: −2.602 eV per atom, from fcc Sr (space group Fm-3m), tetragonal In (space group I4/mmm), bcc Nb (space group Im-3m) and O₂ molecules.", "Magnetism: no moments survive from a start with parallel spins.", "Band gap (PBE): 3.51 eV, indirect, from a point near k = (0.3, 0.28, −0.35) to Γ. The least direct gap is 3.65 eV, at Γ. Here k is in the reciprocal axes of the conventional cell."]}, "run_times": {"this_calculation": ["PBE single point, 2 runs (20 atoms): 10 s (36 k-points, spin-polarised) and 14 s (150 k-points) on 4 vCPUs (AMD EPYC).", "PBE relaxation (20 atoms, 36 k-points, 7 steps): 13 s on 4 vCPUs (AMD EPYC).", "PBE single point with band energies (20 atoms, 36 k-points, bands at 97 k-points): 20 s on 16 vCPUs (Intel Xeon).", "PBE single point with band energies (20 atoms, 36 k-points, bands at 40 k-points): 12 s on 4 vCPUs (AMD EPYC).", "Together these used 8.6 vCPU-minutes."]}}